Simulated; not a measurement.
{"formula": "Ga4TeSe3", "space_group": "P6_3mc", "property": "lattice thermal conductivity", "of": {"temperature_K": 600}, "method": {"name": "the phonons' Boltzmann equation with three-phonon, four-phonon and isotope scattering, and wave-like tunnelling between branches, on forces from r²SCAN+rVV10", "program": "The DFT code, phono3py 4.13 and FourPhonon 1.3, with our own scripts for the force constants", "known_error": "In our test of r²SCAN+rVV10 near 300 K on 14 crystals of layers or chains, and none of molecules, it was typically a factor of 1.4 from the measured value, and mostly too high."}, "notes": ["Te and Se are ordered here on sites with like surroundings, over which a real sample may mix them at random. The conductivity is the ordered model's. Scattering by disorder is left out, so the disordered alloy's may be several times lower, above all where it mixes unlike masses.", "The conductivity is a mean over directions, for the perfect lattice as it is at 0 K, whether or not that survives to this temperature.", "The force constants were fitted to the forces in 84 randomly displaced supercells, with Born charges found by perturbation theory with r²SCAN.", "Across weak bonds the value is the least sure: in three layered crystals, other random supercells moved it by 11 to 24%, and the ratio of the best direction to the worst by up to 37%.", "The strongest bonds set the cubic forces' share, which says little of a loosely held atom.", "The carriers' medians are weighted by the heat that each mode carries, and that of the free path needn't be the product of the other two. These medians follow whichever modes still carry the heat, so more scattering can raise them.", "The carriers' speed along a direction is only its part that way, and the figures that name no direction are of the mean.", "Branches are counted from the lowest at each wavevector.", "The phonons' mesh has 507 wavevectors, and a listed mode's share of the heat is that of all its equivalent wavevectors together. The modes nearest Γ also stand for the longer waves that the mesh misses, so their shares, and those of the lowest frequencies, depend on the mesh. The four-phonon rates are sampled at random, so the lifetime and share of a mode that is scattered mostly that way can be far off.", "Tunnelling between branches is in the conductivity, and is left out of the shares of the heat and of the medians.", "The grains' walls are taken to scatter every phonon. The values by axis within one grain include tunnelling.", "An element's sites are numbered in the order in which the structure lists them.", "Wavevectors q are in the reciprocal axes of the conventional cell.", "The values leave out spin–orbit coupling.", "The remaining notes are on the crystal's structure and ground state.", "Without spin–orbit coupling, a narrow gap in r²SCAN+rVV10 of a compound of Sb, Te, Hg or Tl can be too wide as well as too narrow.", "With spin–orbit coupling a gap in r²SCAN+rVV10 is usually too narrow, so it needn't be nearer the real one than the gap without."], "caution": "Some of these results are doubtful; see the notes after them.", "structure": {"cell": {"a": 3.839, "c": 32.535}, "sites": [["Ga", "2a", 0, 0, 0], ["Ga", "2a", 0, 0, 0.0748], ["Ga", "2b", "1/3", "2/3", 0.2433], ["Ga", "2b", "1/3", "2/3", 0.3178], ["Te", "2a", 0, 0, 0.3596], ["Se", "2a", 0, 0, 0.2088], ["Se", "2b", "1/3", "2/3", 0.4655], ["Se", "2b", "1/3", "2/3", 0.6091]], "relaxed_in": "r²SCAN+rVV10", "starting_structure": "a calculated one, made by putting other elements into a structure from the Materials Project or the Crystallography Open Database and relaxing it with the learned potential PET-OMat"}, "values": {"conductivity_W_per_m_K": 5.5, "conductivity_by_axis_W_per_m_K": {"a": 8.0, "b": 8.0, "c": 0.41}, "isotopically_pure_conductivity_W_per_m_K": 5.6, "conductivity_in_100_nm_grains_W_per_m_K": 3.6, "conductivity_by_axis_within_one_100_nm_grain_W_per_m_K": {"a": 5.3, "b": 5.3, "c": 0.26}, "frequency_below_which_heat_is_carried_in_100_nm_grains_cm-1": {"50%": 55, "90%": 98}, "percent_of_heat_by_the_lowest_three_branches_in_100_nm_grains": 16, "lattice_thermal_diffusivity_mm2_per_s": 3.5, "isochoric_heat_capacity_MJ_per_m3_K": 1.57, "heat_carriers": {"median_free_path_nm": 49, "median_speed_km_per_s": 2.0, "median_lifetime_ps": 19, "percent_of_heat_capacity_that_carries_half_the_heat": 2.3}, "heat_carriers_along_the_best_direction": {"median_speed_km_per_s": 1.6, "median_lifetime_ps": 19, "percent_of_heat_capacity_that_carries_half_the_heat": 1.5}, "heat_carriers_along_the_worst_direction": {"median_speed_km_per_s": 1.3, "median_lifetime_ps": 39, "percent_of_heat_capacity_that_carries_half_the_heat": 0.08}, "frequency_below_which_heat_is_carried_cm-1": {"50%": 52, "90%": 90}, "percent_of_heat_by_frequency_cm-1": {"0 to 20": 7, "20 to 40": 32, "40 to 60": 25, "60 to 80": 17, "80 to 100": 12, "100 to 120": 3, "over 120": 2}, "percent_of_heat_by_branch": {"1": 7, "2": 7, "3": 7, "4": 5, "5": 7, "6": 6, "7 to 48": 62}, "modes_that_carry_the_most_heat": [{"branch": 9, "at": "q = (1/13, 0, 1/3)", "equivalent_wavevectors": 12, "frequency_cm-1": 33, "speed_km_per_s": 3.9, "lifetime_ps": 37, "percent_of_heat": 5.0}, {"branch": 8, "at": "q = (1/13, 0, 0)", "equivalent_wavevectors": 6, "frequency_cm-1": 32, "speed_km_per_s": 4.0, "lifetime_ps": 44, "percent_of_heat": 3.6}, {"branch": 3, "at": "q = (1/13, 0, 1/3)", "equivalent_wavevectors": 12, "frequency_cm-1": 20, "speed_km_per_s": 2.4, "lifetime_ps": 70, "percent_of_heat": 3.4}, {"branch": 2, "at": "q = (1/13, 0, 0)", "equivalent_wavevectors": 6, "frequency_cm-1": 20, "speed_km_per_s": 2.4, "lifetime_ps": 100, "percent_of_heat": 3.0}, {"branch": 10, "at": "q = (1/13, 0, 1/3)", "equivalent_wavevectors": 12, "frequency_cm-1": 34, "speed_km_per_s": 3.8, "lifetime_ps": 28, "percent_of_heat": 2.1}, {"branch": 9, "at": "q = (1/13, 1/13, 1/3)", "equivalent_wavevectors": 12, "frequency_cm-1": 52, "speed_km_per_s": 3.1, "lifetime_ps": 27, "percent_of_heat": 1.7}, {"branch": 5, "at": "q = (2/13, 1/13, 1/3)", "equivalent_wavevectors": 24, "frequency_cm-1": 48, "speed_km_per_s": 2.0, "lifetime_ps": 34, "percent_of_heat": 1.4}, {"branch": 1, "at": "q = (1/13, 0, 0)", "equivalent_wavevectors": 6, "frequency_cm-1": 11, "speed_km_per_s": 1.8, "lifetime_ps": 57, "percent_of_heat": 1.4}], "heat_capacity_weighted_anharmonic_linewidth_percent_of_frequency": 1.9, "cubic_forces_at_classical_thermal_displacements_percent_of_harmonic": 25, "four_phonon_percent_of_heat_carrying_phonons_scattering": 17, "tunnelling_percent_of_conductivity": 1}, "ground_state": {"method": "r²SCAN+rVV10", "program": "dft", "energy_above_hull_meV_per_atom": 25, "magnetic_order": "none"}, "notes_on_the_results": {"notes": ["The conductivity would be 26% higher without four-phonon scattering, and 11% lower in the relaxation-time approximation.", "Our own correction for the longest sound waves, which phono3py's mesh samples poorly, gives 9% of the conductivity.", "By the fitted force constants, the lowest optical mode at Γ is 12 cm⁻¹, moving the atoms mostly perpendicular to c, with 41% of its kinetic energy on Ga (18% on Ga3 and 18% on Ga4), 32% on Te and 27% on Se (20% on Se1); and the lowest mode of the waves that double the cell, at A, is 7 cm⁻¹, moving the atoms mostly perpendicular to c, with 43% of its kinetic energy on Ga (11% on Ga3 and 11% on Ga4), 36% on Se (13% on Se1 and 12% on Se3) and 20% on Te. Under 40 cm⁻¹ the fit can be off by tens of cm⁻¹, and can hide a weak instability. A mode can be low because its atoms are heavy, so these shares needn't show which atom is held most loosely.", "In its harmonic spectrum, by frozen waves, a mode at Γ or on the zone's boundary is too soft, beside the calculation's noise, to be sure of its frequency or that it's real."]}, "run_times": {"this_property": ["Drawing of randomly displaced supercells: 2 s on 4 vCPUs (Intel Xeon).", "r²SCAN+rVV10 single point, 59 runs: from 32 s (48 atoms, 9 k-points) to 3.8 min (80 atoms, 5 k-points) on 4 vCPUs, summing to 95 min.", "r²SCAN+rVV10 single point, 25 runs: from 14 s (48 atoms, 9 k-points) to 70 s (80 atoms, 12 k-points) on 16 vCPUs, summing to 14 min.", "r²SCAN+rVV10 single point, 4 runs: from 3 s (80 atoms, 5 k-points) to 4 s (80 atoms, 6 k-points) on one H100 GPU, summing to 15 s.", "r²SCAN DFPT permittivity and Born charges with their ground state (16 atoms, 64 k-points, 200-point k-mesh for the density and further k-points of its own for the field's response): 7.8 min on 4 vCPUs (Intel Xeon 6975P-C).", "phono3py and FourPhonon, phonon Boltzmann transport with three-phonon scattering and randomly sampled four-phonon processes, after a fit of force constants to given forces (16 atoms, 507 three-phonon q-points): 7.5 min on 16 vCPUs (AMD EPYC).", "Together these used 13 vCPU-hours and 15 s of an H100."]}}